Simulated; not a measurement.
{"formula": "Mg2ZnP2", "space_group": "P3m1", "property": "point defect", "of": {"defect": "P on Zn's site"}, "method": {"name": "r²SCAN supercell at one k-point, searched from several starting structures in PBEsol, corrected for its size, and set against HSE06's band edges", "program": "VASP 6.6.1, with our DFT code for the band edges and the permittivity, and pydefect 0.10.1 for the correction"}, "notes": ["Charges from +3 to −3 were calculated, in a supercell of 50 atoms whose images lie 9.6 Å apart. There, at one mean-value k-point, away from Γ, VASP relaxed 28 defect structures with PBEsol, and then, with r²SCAN, the best at each charge that the defect held. A relaxation stops, often at its first step in the second functional, once it is predicted to gain under 4 meV more in the first or 8 meV in the second, and that gain is counted. One that runs out of steps may have up to 50 meV left. The size correction (after Kumagai and Oba) uses a static permittivity of 22 to 26 by axis.", "The remaining notes are on the crystal's structure and ground state.", "The gap in r²SCAN is typically 20 to 30% too narrow, by our tests."], "caution": "Some of these results are doubtful; see the notes after them.", "structure": {"cell": {"a": 4.015, "c": 6.551}, "sites": [["Mg", "1a", 0, 0, 0], ["Mg", "1b", "1/3", "2/3", 0.3596], ["Zn", "1c", "2/3", "1/3", 0.7272], ["P", "1a", 0, 0, 0.6099], ["P", "1c", "2/3", "1/3", 0.1335]], "relaxed_in": "r²SCAN", "starting_structure": "a calculated one from the Materials Project"}, "values": {"host_band_gap_eV": 1.65, "stable_charges": [3, 1, -1, -2, -3], "transition_levels": [{"charges": "+3/+1", "above_valence_band_eV": 0.29, "below_conduction_band_eV": 1.36}, {"charges": "+1/-1", "above_valence_band_eV": 0.83, "below_conduction_band_eV": 0.82}, {"charges": "-1/-2", "above_valence_band_eV": 0.88, "below_conduction_band_eV": 0.78}, {"charges": "-2/-3", "above_valence_band_eV": 0.89, "below_conduction_band_eV": 0.76}], "formation_energy_with_fermi_level_at_valence_band_top_eV": {"+3": 0.99, "+2": 1.7, "+1": 1.57, "0": 2.5, "-1": 3.23, "-2": 4.1, "-3": 4.99}, "formation_energy_with_fermi_level_in_mid_gap_eV": 2.39, "growth_for_these_energies": {"favours_the_defect": "most", "chemical_potentials_from_elements_at_0_K_eV": {"P": -0.35, "Zn": -0.3}, "in_equilibrium_with": ["the phases into which the crystal would decompose, in its place", "solid Mg₃P₂ from the Materials Project", "solid MgZn₂P₂ (structure by analogy)", "solid ZnP₂ from the Materials Project"]}, "opposite_growth": {"chemical_potentials_from_elements_at_0_K_eV": {"P": -0.8, "Zn": 0.0}, "in_equilibrium_with": ["the phases into which the crystal would decompose, in its place", "elemental Zn", "solid Mg₃P₂ from the Materials Project", "solid MgZn₂P₂ (structure by analogy)"], "adds_to_formation_energy_eV": 0.75}, "unpaired_electrons": {"+3": 0, "+1": 0, "-1": 0, "-2": 1, "-3": 0}, "capture_of_a_carrier": {"charge_before": -2, "captures": "hole", "zero_phonon_line_eV": 0.87, "relaxation_energy_eV": 0.46, "mean_phonon_energy_meV": 21, "huang_rhys_factor": 21.9, "classical_barrier_to_nonradiative_capture_eV": 0.1, "emission_peak_if_radiative_eV": 0.42, "emission_width_at_300_K_eV": 0.37}}, "ground_state": {"method": "r²SCAN", "program": "our DFT code", "energy_above_hull_meV_per_atom": 15, "magnetic_order": "none"}, "notes_on_the_results": {"notes": ["Aligned by the mean electrostatic potential, HSE06's valence-band top lies 0.27 eV below r²SCAN's, and its conduction-band bottom 0.02 eV above r²SCAN's, whose gap is 1.36 eV with the supercell's settings. Unless it is said below, a deep level stays put while those edges move, so its depth changes by that edge's shift.", "The level (+3/+1) takes more than one electron at once (negative U), and there the charge +2 lies 0.42 eV higher. The level (+1/−1) takes more than one electron at once (negative U), and there the charge 0 lies 0.11 eV higher.", "At a charge of +3, it has 4 P at 2.20 to 2.25 Å and 3 Mg at 2.95 to 2.97 Å, where Zn had 4 P at 2.44 to 2.66 Å and 3 Mg at 2.93 Å. At a charge of +1, it has 3 P at 2.26 to 2.30 Å and 3 Mg at 2.77 to 2.95 Å, where Zn had 4 P at 2.44 to 2.66 Å and 3 Mg at 2.93 Å (of which 1 P is now 3.33 Å away), and one Zn atom has moved 0.9 Å towards the defect's site. At a charge of −1, it has 2 P at 2.25 to 2.42 Å, 3 Mg at 2.44 to 2.89 Å and 1 Zn at 2.66 Å, where Zn had 4 P at 2.44 to 2.66 Å and 3 Mg at 2.93 Å (of which 1 Mg is now 4.42 Å away and 2 P are now 3.80 to 4.33 Å away), and lies 1.9 Å off the site. At a charge of −2, with one unpaired electron and 42% of the atoms' spin on two P, it has 1 P at 2.12 Å, 1 Zn at 2.40 Å and 3 Mg at 2.45 to 3.12 Å, where Zn had 4 P at 2.44 to 2.66 Å and 3 Mg at 2.93 Å (of which 1 Mg is now 4.43 Å away and 3 P are now 3.05 to 4.28 Å away), and lies 1.9 Å off the site. At a charge of −3, it has 1 P at 2.14 Å, 1 Zn at 2.30 Å and 2 Mg at 2.45 Å, where Zn had 4 P at 2.44 to 2.66 Å and 3 Mg at 2.93 Å (of which 2 Mg are now 3.17 to 4.42 Å away and 3 P are now 3.30 to 4.19 Å away), and lies 2.0 Å off the site, and one P atom has moved 0.9 Å away from the defect's site.", "These energies put the crystal 15 meV per atom above its competing phases of other formulas, which is within the functional's error, so it is taken as level with them, which narrows the chemical potentials' range or fixes them.", "At a charge of −2 the defect can capture a hole from the valence-band top, which frees 0.87 eV. The atoms then move, by 5.9 amu^½ Å in mass-weighted distance, and give 0.46 eV to phonons, so the emission peaks at 0.42 eV. Of that relaxation, 0.13 eV is the correction for the cell's size, mostly for the ions' polarisation beyond it. The motion and its forces are only those within the cell. By the forces that set off that motion, the phonons' mean energy is 21 meV, and so the Huang–Rhys factor is 22. That makes the band 0.23 eV wide at half its height in the cold, and 0.37 eV at 300 K. The two states' parabolas cross 0.10 eV up, which is the classical barrier to capture without light. Any error in HSE06's gap passes into these energies. Stiff modes rule the phonons' mean energy, so the Huang–Rhys factor is a lower bound. In our tests in GaN, this method's emission peaks were 0.15 to 0.9 eV too low.", "That near the valence-band top, and at so high a charge, (+3/+1) may not lie in the gap at all, given the error of the correction for the cell's size.", "The charge −2 is stable by only 0.01 eV, which is within this method's error, so it may not be stable at all. At a charge of −3 it has moved so far that it is really an interstitial beside a vacancy. Only the nearest neighbours are listed, so longer bonds may be left out."], "on_the_method": {"known_error": "This sort of defect wasn't checked systematically, but donors' levels deeper than 0.1 eV were 0.4 eV from measured ones on average, and anion vacancies' 0.6 eV; formation energies were 0.5 eV off for Schottky and Frenkel pairs, nearly all in halides, and a like calculation of neutral oxygen vacancies was 0.8 eV off."}}, "run_times": {"this_property": ["Our DFT code, r²SCAN single point (5 atoms, 144 k-points): 5 s on 4 vCPUs (AMD EPYC).", "Our DFT code, HSE06 single point with band energies (5 atoms, 196 k-points, bands at 3 k-points): 33 s on 16 vCPUs (AMD EPYC).", "Our DFT code, r²SCAN single point with band energies (5 atoms, 243 k-points, bands at 4 k-points): 6 s on 4 vCPUs (AMD EPYC).", "Our DFT code, r²SCAN DFPT Γ-point phonons, permittivity and Born charges with their ground state (5 atoms, 196 k-points, 600-point k-mesh for the density and further k-points of its own for the field's response): 52 s on 4 vCPUs (AMD EPYC 9R45).", "pydefect, finite-size charge corrections, 33 runs: 2 to 4 s each on 4 vCPUs (AMD EPYC), summing to 88 s.", "Its runs, timed or not, include those on the perfect crystal, and any on an element, but not those behind its hull of competing phases."]}}